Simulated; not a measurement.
{"formula": "NaLiPuCl6", "space_group": "P-31c", "property": "refractive index and optical absorption", "method": {"name": "r²SCAN+rVV10 by independent particles, moved to HSE06's gap, without excitons, local fields, phonons or spin–orbit coupling", "program": "dft", "known_error": "We have no test on magnets, and in our tests on 54 other crystals with direct gaps over 1.2 eV, it missed the refractive index measured below the gap by 3% on average."}, "notes": ["Spin–orbit coupling, which is left out, splits a partly filled f shell, and may change the gap and this spectrum markedly.", "The onsets share the error of HSE06's gap. We have no test on such magnets, and in our tests on four magnetic dioxides of actinides HSE06 missed the measured gap by 0.3 eV on average.", "The remaining notes are on the crystal's structure and ground state.", "A partly filled 5f shell has several states in r²SCAN, and a calculation can end in one that is up to 0.1 eV per atom above the lowest, with another gap and another ranking of the magnetic orders.", "r²SCAN puts the filled 5f levels of plutonium too high and the empty ones too low, so the real gap may be much wider than r²SCAN's, as it was by 1.5 to 2 eV in our tests of three dioxides.", "r²SCAN+rVV10 can choose the wrong magnetic order, or give one to a crystal that really has none."], "caution": "Some of these results are doubtful; see the notes after them.", "structure": {"cell": {"a": 6.565, "c": 12.081}, "sites": [["Na", "2b", 0, 0, 0], ["Li", "2c", "1/3", "2/3", 0.25], ["Pu", "2d", "2/3", "1/3", 0.25], ["Cl", "12i", -0.0055, 0.3482, 0.6301]], "relaxed_in": "r²SCAN+rVV10", "starting_structure": "a calculated one from the Alexandria database"}, "values": {"refractive_index_at_long_wavelengths": 1.78, "electronic_permittivity": 3.17, "refractive_index_at_589_nm": 1.82, "refractive_index_at_589_nm_by_polarisation": {"across c": 1.84, "along c": 1.79}, "birefringence_at_long_wavelengths": 0.057, "birefringence_at_589_nm": 0.072, "abbe_number": 20, "onset_of_direct_absorption_at_1_per_μm_eV": 2.85, "onset_above_band_gap_eV": 0.12, "onset_of_direct_absorption_at_10_per_μm_eV": 4.05, "direct_absorption_at_589_nm_per_μm": 0, "efficiency_of_an_ideal_solar_cell_0.5_μm_thick_by_direct_absorption_percent": 4.1}, "ground_state": {"method": "r²SCAN+rVV10", "program": "dft", "energy_above_hull_meV_per_atom": 0, "magnetic_order": "ferromagnetic", "kind_of_order_is_decided_in_this_method": false}, "notes_on_the_results": {"notes": ["Every transition is moved up by 1.60 eV, which makes the least direct gap 2.78 eV, as in HSE06. The band gap in HSE06 is 2.73 eV, and without phonons nothing is absorbed between the two.", "The transition across r²SCAN+rVV10's least direct gap, at Γ, is forbidden or nearly so: its Kane energy 2|p|²/m is under 0.01 eV. The first transition at that point whose mean Kane energy is 1 eV or more lies 3.00 eV higher.", "Some polarisation reaches 1 per μm at 2.82 eV, and at 3.46 eV all of them do, a spread of 0.64 eV. By axis, it is first reached at 2.84 eV across c and 3.20 eV along c. In between, the strongest absorption falls back to 0.36 per μm, at 3.00 eV.", "Up to 10 eV, the mean ε₂, smoothed by 0.1 eV, has 5 peaks, of which the lowest in energy and the most prominent are 1.0 at 4.1 eV, 2.0 at 6.1 eV, 3.2 at 7.2 eV and 2.6 at 8.8 eV.", "Sunlight (AM1.5G) offers 3.8 mA/cm² above the band gap of 2.73 eV, of which a film 500 nm thick on a mirror, with no reflection at its front, absorbs 1.8 by direct transitions. With only the radiative loss of a perfect absorber with that gap, a film's efficiency would be 4.1%. That is as uncertain as the absorption near the edge.", "The shift exceeds the gap that it corrects, so the strength of the absorption near the edge is uncertain. Where that absorption is strong, the index is uncertain too, even at long wavelengths. In a magnet one shift for all transitions is crude, and those within an ion's own shell, which colour many such crystals, are missing. Its magnetic order, with its orbitals, has less symmetry than the given structure, and so adds to any difference between polarisations. Domains, or warmth, would average that part out. With Pu, spin–orbit coupling could lower the edge by anything from almost nothing to about 1.2 eV, and no value from this spectrum is corrected for that. If p, d or f levels of Pu form a band edge, spin–orbit coupling mixes them, which can brighten a weak or forbidden transition, though not one that parity forbids, and can shrink the spread between polarisations. r²SCAN+rVV10 misplaces the f levels of Pu, so the transitions from or to them are unreliable.", "The order of its spins splits polarisations that the given structure makes alike, so the spread of the onsets is unsure, and the birefringence may owe something to that order.", "The remaining notes are on the crystal's structure and ground state.", "The ground state's moments on plutonium are the spins alone, without the orbital moments that spin–orbit coupling brings. The real moments on plutonium, and their order, may be quite different, or they may vanish.", "The magnetic order is undecided, since the lowest states are too close to rank with confidence.", "A distortion to a lower symmetry strains the crystal by up to 1.2% and shifts atoms by up to 0.05 Å, which is averaged out in the structure that is given."]}, "run_times": {"this_property": ["HSE06 single point with band energies (18 atoms, 24 k-points, bands at 2 k-points, spin-polarised): 11 min on 16 vCPUs (Intel Xeon).", "HSE06 single point with band energies (18 atoms, 24 k-points, bands at 2 k-points, spin-polarised): 6.7 min on 32 vCPUs (Intel Xeon).", "PBEsol+U single point, 2 runs (18 atoms, 12 k-points, spin-polarised): 20 to 33 s each on 4 vCPUs (Intel Xeon).", "PBEsol+U search for the lowest filling of the orbitals (18 atoms, 12 k-points, spin-polarised, light settings): 4.2 min on 4 vCPUs (Intel Xeon).", "r²SCAN+rVV10 single point with independent-particle optics, 2 runs (18 atoms, 108 k-points, spin-polarised): 2.7 min (1 k-point for the optics, 51 empty bands) and 12 min (106 empty bands, k·p interpolation between the k-points) on 16 vCPUs (Intel Xeon).", "Together these used 11 vCPU-hours."]}}